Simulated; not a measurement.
{"formula": "Ag8SiSe6", "space_group": "Pmn2_1", "property": "band gap", "method": {"name": "HSE06, without phonons or spin–orbit coupling, but for the values that name the coupling", "program": "dft", "known_error": "In our tests on 80 compounds of Cu or Ag, HSE06 missed the measured gap by 0.35 eV on average, and was usually too narrow."}, "notes": ["HSE06's band edges were sought on its k-mesh, at points where the ground state's bands lie at or near their edges, and where its own levels pointed to a narrower gap. So a place that symmetry doesn't fix is usually taken from those bands, and is only rough.", "Coordinates of k are in the reciprocal axes of the conventional cell."], "structure": {"cell": {"a": 7.924, "b": 7.727, "c": 10.828}, "sites": [["Ag", "2a", 0, 0.1207, 0], ["Ag", "2a", 0, 0.2225, 0.4354], ["Ag", "4b", 0.1963, 0.038, 0.2252], ["Ag", "4b", 0.1987, 0.6489, 0.1122], ["Ag", "4b", 0.2089, 0.6039, 0.8211], ["Si", "2a", 0, 0.7505, 0.4758], ["Se", "2a", 0, 0.3189, 0.2002], ["Se", "2a", 0, 0.5115, 0.6021], ["Se", "2a", 0, 0.7884, 0.953], ["Se", "2a", 0, 0.9841, 0.6038], ["Se", "4b", 0.2399, 0.7505, 0.3586]], "relaxed_in": "r²SCAN", "starting_structure": "a calculated one from the Alexandria database"}, "values": {"band_gap_eV": 0.97, "gap_type": "indirect", "valence_top_at": "near k = (0.15, 0.1, 0.02)", "conduction_bottom_at": "Γ", "least_direct_gap_eV": 1.02, "least_direct_gap_at": "Γ", "band_gap_with_spin_orbit_eV": 0.93}, "measured": ["Measured on Ag8SiSe6 (β''): optical gap 0.97 eV (295 K, absorption edge)."], "ground_state": {"method": "r²SCAN", "program": "dft", "energy_above_hull_meV_per_atom": 0, "band_gap_eV": 0.5, "magnetic_order": "none"}, "notes_on_the_results": {"notes": ["At their nearest, the two edges' k-points lie 0.15 Å⁻¹ apart.", "The gap with spin–orbit coupling is HSE06's, less the 0.04 eV that the coupling takes from the gap in r²SCAN on this structure."]}, "run_times": {"this_property": ["HSE06 single point with band energies (30 atoms, 24 k-points, bands at 5 k-points): 2.5 min on 32 vCPUs (Intel Xeon).", "HSE06 single point (30 atoms, 24 k-points): 2.1 min on 32 vCPUs (Intel Xeon).", "r²SCAN+SOC single point with band energies (30 atoms, 24 k-points, with a search for the band edges over many further k-points): 5.2 min on 16 vCPUs (AMD EPYC).", "Together these used 3.9 vCPU-hours.", "Of these, the runs added for a study of the band edges with spin–orbit coupling (methods run: r²SCAN+SOC) used 83 vCPU-minutes.", "A calculation may also rest on runs that weren't added for it."]}}